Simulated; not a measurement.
{"formula": "NaAsS2", "space_group": "P2_1/c", "property": "an insulator's quasiparticle gap, as photoemission measures it", "method": {"name": "G₀W₀, starting from the crystal as relaxed in r²SCAN", "program": "dft", "settings": {"start": "HSE06"}, "as_run": ["G₀W₀ from HSE06, by the DFT code, on the structure that r²SCAN relaxed in the DFT code, with the screening's full dependence on frequency and without spin–orbit coupling or phonons."], "by_quantity": ["band gap, least direct gap: G₀W₀ from HSE06"], "in_general": "One step of many-body perturbation theory corrects a starting functional's band edges for screened exchange and correlation. Excitons, phonons and spin–orbit coupling, which usually lower absorption edges, are left out. Started from r²SCAN it averaged 0.1 eV above 24 simple solids' measured gaps, and started from HSE06 0.3, scattering by 0.2. From r²SCAN, shallow filled d levels left gaps too narrow, by 1.4 eV in CuCl and 0.5 in ZnO, probably partly because our basis is incomplete. The DFT code calculates the quasiparticle levels. Our own scripts extrapolate them in plane waves and k-points, interpolate the corrections onto the crystal's denser bands, and for heavy atoms may estimate spin–orbit coupling from its effect in r²SCAN."}, "notes": ["G₀W₀ from HSE06, by the DFT code, on the structure that r²SCAN relaxed in the DFT code, with the screening's full dependence on frequency and without spin–orbit coupling or phonons."], "values": {"band_gap_by_G₀W₀_from_HSE06_in_eV": 2.74, "least_direct_gap_by_G₀W₀_from_HSE06_in_eV": 2.74, "excess_of_the_least_direct_gap_over_the_band_gap_by_G₀W₀_from_HSE06_in_eV": 0}, "structure": {"cell": {"a": 5.855, "b": 11.526, "c": 5.608, "beta": 90.65}, "sites": [["Na", "4e", -0.0013, 0.1248, 0.2631], ["As", "4e", 0.4423, 0.1444, 0.7499], ["S", "4e", 0.0725, 0.1258, 0.7644], ["S", "4e", 0.4942, 0.6606, 0.1605]], "relaxed_in": "r²SCAN", "starting_structure": "a measured one from the Crystallography Open Database"}, "notes_on_the_results": {"notes": ["Band gap by G₀W₀: 2.74 eV, direct, at the zone-boundary point k = (0.5, 0, 0). Here k is in the reciprocal axes of the conventional cell.", "In HSE06, G₀W₀'s two edge states lie 2.02 eV apart. With bare exact exchange in place of HSE06's exchange and correlation they would lie 7.0 eV apart, so screening takes back 4.2 eV. The quasiparticles' weights Z are 0.78 at the top and 0.80 at the bottom.", "Convergence: 18 k-points, with the screening and the empty bands cut off at 100 eV, give an unconverged 2.65 eV. Extrapolating the mesh, from 8 and 18 points, changes that by −0.01 eV. Extrapolating the basis, by runs with harder PAW files and cutoffs of up to 260 eV on a coarser mesh, from r²SCAN, and by a remainder that is fitted to higher cutoffs in small cells, changes it by +0.09 eV. The numerical error is about ±0.05 eV, mostly from the basis.", "Spin–orbit coupling changes r²SCAN's gap by under 0.02 eV."], "on_the_method": {"caveats": ["The numerical error is about ±0.05 eV, mostly from the basis."], "uncertainty_of_the_calculation": {"band gap": "0.05 eV"}}}, "run_times": {"this_calculation": ["G₀W₀@HSE06 quasiparticle energies with their ground state, 2 runs (16 atoms, 931 bands, 100 eV screening cutoff): 42 s (8 k-points) and 91 s (18 k-points) on 16 vCPUs (Intel Xeon).", "G₀W₀@r²SCAN quasiparticle energies with their ground state, 3 runs (16 atoms, 2 k-points): from 21 s (931 bands, 100 eV screening cutoff) to 64 s (1,893 bands, 165 eV screening cutoff) on 4 vCPUs (Intel Xeon), summing to 1.9 min.", "G₀W₀@r²SCAN quasiparticle energies with their ground state (16 atoms, 2 k-points, 3,675 bands, 260 eV screening cutoff): 72 s on 16 vCPUs (Intel Xeon).", "r²SCAN single point with band energies (16 atoms, 24 k-points, bands at 10 k-points): 12 s on 4 vCPUs (Intel Xeon).", "r²SCAN+SOC single point with band energies (16 atoms, 24 k-points, with a search for the band edges over many further k-points): 13 s on 16 vCPUs (AMD EPYC).", "Together these used 67 vCPU-minutes."]}}